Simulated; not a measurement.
{"formula": "NpFeRh2", "space_group": "P4/mmm", "property": "Mössbauer parameters", "of": {"nucleus": "237Np"}, "method": {"name": "r²SCAN", "program": "dft", "known_error": "In our tests its isomer shifts missed 6 measured ones by 6 mm/s on average, of a range of 92."}, "notes": ["The parameters are for atoms at rest. They are calculated with harder PAW data than usual. Velocities are for the γ ray of 59.54 keV. The coupling is eQVzz, for the ground level's tabulated quadrupole moment Q of +3886 mb (Stone, IAEA, INDC(NDS)-0833, 2021).", "The isomer shift is against NpAl₂, from the density at the nucleus by a straight line that is fitted to the measured shifts of 6 sites. So few sites, of which only one is in a metal, make the known error itself unsure. The one of Np(VI) was missed by 16 mm/s when it was left out of the fit. We haven't compared this nucleus's calculated couplings with measured ones.", "Spin–orbit coupling is left out, which can move the gradients at and beside Np. In our tests it moved some heavy elements' by next to nothing, and Bi's in Bi₂Se₃ by over half.", "The gradients are those of the magnetic state, whose order, uneven filling of the orbitals or slight distortion can give a site a gradient or an asymmetry that the structure's symmetry forbids.", "The remaining notes are on the crystal's structure and ground state.", "r²SCAN puts the magnetic metals Cr, Fe and Co too low in energy beside many of their compounds, so one that has been made can seem unstable, most of all where that element is among its competing phases.", "A partly filled 5f shell has several states in r²SCAN, and a calculation can end in one that is up to 0.1 eV per atom above the lowest, with another gap and another ranking of the magnetic orders. In our tests, r²SCAN's volumes for metals with moments on uranium, plutonium or americium ran from 6% too small to 15% too large.", "The ground state's moments on neptunium are the spins alone, without the orbital moments that spin–orbit coupling brings. The real moments on neptunium, and their order, may be quite different, and in many such metals they vanish.", "DFT can miss strong correlation in the 5f bands of neptunium, so the real states at the Fermi level may be quite different.", "r²SCAN can give a metal moments that are too large, or that the real one lacks, and can choose the wrong order."], "values": {"sites": {"Np": {"isomer_shift_mm_per_s": -36, "quadrupole_coupling_mm_per_s": null}}}, "structure": {"cell": {"a": 4.136, "c": 3.757}, "sites": [["Np", "1a", 0, 0, 0], ["Fe", "1c", 0.5, 0.5, 0], ["Rh", "2e", 0, 0.5, 0.5]], "relaxed_in": "r²SCAN", "starting_structure": "a calculated one from the Alexandria database"}, "ground_state": {"method": "r²SCAN", "program": "dft", "energy_above_hull_meV_per_atom": 32, "magnetic_order": "ferrimagnetic"}, "notes_on_the_results": {"notes": ["At Np the calculation gives a quadrupole coupling eQVzz of +24.17 mm/s, from Vzz = +12.4 along c and η = 0, with Vzz in 10²¹ V/m².", "No quadrupole coupling is given as a value, since the f shell may be partly filled, and this calculation can't be relied on for which of its orbitals are filled.", "No hyperfine field is given, since at Np it usually comes mostly from the 5f electrons' orbital moment, which needs spin–orbit coupling."]}, "run_times": {"this_property": ["r²SCAN single point with electric field gradients, 2 runs (4 atoms, spin-polarised, 800 eV cutoff): 1.9 min (5,880 k-points) and 2.4 min (15,162 k-points) on 16 vCPUs."]}}